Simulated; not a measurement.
{"formula": "Tb6Co2Ga", "space_group": "Immm", "property": "electric field gradients and quadrupole couplings", "method": {"name": "r²SCAN", "program": "our DFT code", "known_error": "In our tests on 74 crystals, none a known magnet or with a U, 83 quadrupole couplings lay typically 10% from the measured ones, but small ones can be far off, and in four salts with nearly degenerate d orbitals Fe's Mössbauer splittings were mostly 1.6 to 3 times too large."}, "notes": ["The gradients are for atoms at rest. Vzz is the tensor's principal value of largest size. A coupling is the size of eQVzz/h, for the isotope's tabulated quadrupole moment Q (Stone, IAEA, INDC(NDS)-0833, 2021). A site's number counts its element's sites in the structure's order.", "The gradients are those of the magnetic state, whose order, uneven filling of the orbitals or slight distortion can give a site a gradient or an asymmetry that the structure's symmetry forbids. Where it makes a site's atoms differ, the largest is given. An NQR line leaves out the hyperfine field of that order, which would split it.", "In our tests on five metals of lanthanides with 4f in the core, each relaxed in both codes, our DFT code's and VASP's gradients at atoms other than the lanthanide and Pt differed by up to a quarter, and small ones and their asymmetries by more.", "Any hyperfine field from the 4f moments of Tb is left out.", "The remaining notes are on the crystal's structure and ground state.", "Tb is calculated as trivalent, with its 4f electrons held in the core, so their moment and levels are left out. Its PAW file is pslibrary's, regenerated with an added f projector that was set by agreement with VASP.", "r²SCAN puts the magnetic metals Cr, Fe and Co too low in energy beside many of their compounds, so one that has been made can seem unstable, most of all where that element is among its competing phases.", "r²SCAN can give a metal moments that are too large, or that the real one lacks, and can choose the wrong order."], "caution": "Some of these results are doubtful; see the notes after them.", "values": {"sites": {"Tb1": {"Vzz_1e21_V_per_m2": null}, "Tb2": {"Vzz_1e21_V_per_m2": null}, "Tb3": {"Vzz_1e21_V_per_m2": null}, "Co1": {"Vzz_1e21_V_per_m2": 4.44, "asymmetry": 0.77, "isotope": "59Co", "quadrupole_coupling_size_MHz": 45.1, "highest_NQR_line_MHz": 9.04}, "Co2": {"Vzz_1e21_V_per_m2": -4.83, "asymmetry": 0.88, "isotope": "59Co", "quadrupole_coupling_size_MHz": 49.0, "highest_NQR_line_MHz": 9.63}, "Ga1": {"Vzz_1e21_V_per_m2": -2.51, "asymmetry": 0.46, "Vzz_axis": "along c", "isotope": "69Ga", "quadrupole_coupling_size_MHz": 10.4, "highest_NQR_line_MHz": 5.37}, "Ga2": {"Vzz_1e21_V_per_m2": 1.27, "asymmetry": 0.88, "Vzz_axis": "along b (towards a neighbouring Co)", "isotope": "69Ga", "quadrupole_coupling_size_MHz": 5.25, "highest_NQR_line_MHz": 2.94}}}, "structure": {"cell": {"a": 9.237, "b": 9.651, "c": 9.828}, "sites": [["Tb", "8l", 0, 0.3047, 0.2389], ["Tb", "8m", 0.1874, 0, 0.1724], ["Tb", "8n", 0.28, 0.3211, 0], ["Co", "4g", 0, 0.1639, 0], ["Co", "4i", 0, 0, 0.3881], ["Ga", "2b", 0, 0.5, 0.5], ["Ga", "2d", 0.5, 0, 0.5]], "relaxed_in": "r²SCAN", "starting_structure": "a calculated one from the Materials Project"}, "ground_state": {"method": "r²SCAN", "program": "our DFT code", "energy_above_hull_meV_per_atom": 12, "magnetic_order_without_4f_moments": "antiferromagnetic"}, "notes_on_the_results": {"notes": ["In 10²¹ V/m², Vzz comes out as +13.1 (asymmetry 0.71) at Tb1, +3.1 (asymmetry 0.07) at Tb2 and −17.1 (asymmetry 0.08) at Tb3. That isn't given as a value, since the 4f electrons are frozen as a round shell, which leaves out their own gradient.", "By Löwdin's projections, Ga1's p orbital along the axis of Vzz holds 0.90 electrons, and the two across it 0.90 each on average; Ga2's p orbital along the axis of Vzz holds 0.84 electrons, and the two across it 0.88 each on average. These counts move charge from anions to cations, so they compare only between sites with like neighbours, and to about 0.03 electron. In our tests an imbalance of under 0.2 electron followed the gradient poorly.", "At Co1 and Co2, a coarser mesh of k-points may change the gradient by up to a quarter, or by 0.04 × 10²¹ V/m² where it is small.", "Where the asymmetry is near 1, Vzz's sign and axis say little."]}, "run_times": {"this_property": ["Our DFT code, r²SCAN single point with electric field gradients, 3 runs (36 atoms, spin-polarised): from 2.2 min (54 k-points) to 8.4 min (128 k-points) on 16 vCPUs (AMD EPYC), summing to 15 min.", "Our DFT code, r²SCAN single point, 2 runs (36 atoms, 108 k-points, spin-polarised): 3.4 to 5.8 min each on 16 vCPUs (AMD EPYC).", "Together these used 6.4 vCPU-hours."]}}